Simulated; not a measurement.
{"material": "P-6m2 MoC(10-10) on P6/mmm AlB₂(10-11)", "family": "joints between two conductors", "design": {"substrate": "AlB2", "film": "MoC", "fit": 1}, "method": "One abrupt interface between two stoichiometric slabs in vacuum, at 0 K, with the film strained to the substrate. Indices are on the axes of each space group's standard setting. Each crystal was relaxed beforehand in r²SCAN+rVV10 in VASP. The learned potential PET-MAD ranked its faces and endings, and with D3 chose the arrangement, and but for magnetic metals and some other magnets set the film's thinning and inner displacements and each slab's far face, which DFT holds as they are. r²SCAN+rVV10 in our DFT code (PAW, 480 eV, dipole correction) relaxed up to 6 Å on each side of the interface, and the same atoms of each slab alone, for up to three pairs of endings. The values are those of the pair with the highest work of separation less the cost of its two cuts, which is the potential's less what the bare slabs gain in DFT.", "check_against_measurements": {"summary": "The works were compared with published values for 30 pairs. The 6 pairs of solid elements, whose values rest on estimated surface energies, were 0.27 J/m² off (root mean square), but the 24 of a metal on a carbide, nitride or boride, mostly measured as liquid drops and then raised by 28% (the median by which the solid metals' calculated surface energies exceed their liquids' measured surface tensions), were 1.3 J/m² too high on average, and their differences hardly beat predicting none (1.15 against 1.26 J/m²). The work functions of 41 faces, nearly all of elements, were 0.31 eV off, and 0.11 eV too low on average. Works between other compounds, and the distance, are unchecked. About a fifth of the library was added after this comparison: most of its magnets, ordered alloys and semimetals, every crystal of over 24 atoms, and those with Pr, Nd or a noble gas.", "properties": {"work of separation": {"bar": "missed, with an error in a change of 1.18 J/m², against a bar of 0.45 and 1.44 for predicting no change", "least_change_taken_as_resolved": "1.45 J/m²"}, "contact potential": {"bar": "missed, with an error in a change of 0.41 eV, against a bar of 0.30 and 0.82 for predicting no change", "least_change_taken_as_resolved": "0.45 eV"}}}, "warnings": ["Nothing tests how far the two crystals would react in time, or whether this interface could be grown. Other faces, endings or oxygen contents can give very different values."], "substrate": {"formula": "AlB2", "space_group": "P6/mmm", "lattice_lengths_A": [2.988, 2.988, 3.265], "face": "(10-11)", "cells_in_the_ending": 1, "outer_planes_before_relaxing": "B, Al at 0.3 Å, B at 0.7 Å, B at 2.0 Å", "on_the_relaxed_bare_face": "each element's outermost atom lies at a depth of 0.0 Å for Al and 0.0 Å for B", "bare_work_function_eV": 4.47}, "film": {"formula": "MoC", "space_group": "P-6m2", "lattice_lengths_A": [2.909, 2.909, 2.82], "face": "(10-10)", "cells_in_the_ending": 1, "outer_planes_before_relaxing": "C, Mo at 0.8 Å, C at 2.5 Å", "on_the_relaxed_bare_face": "each element's outermost atom lies at a depth of 0.0 Å for C and 0.6 Å for Mo", "note": "The lattice lengths are the unstrained crystal's, and the bare levels the strained film's.", "bare_work_function_eV": 5.3}, "fit": "9 cells of MoC(10-10) on 6 of AlB₂(10-11), with [1-210] along [2-1-1-3], in 74.7 Å² and 198 atoms; the film is strained by +1.6% and −0.4% in the plane and −0.4% along its normal", "values": {"work_of_separation_J_per_m2": 3.73, "shortest_distance_across_A": 1.58, "contact_potential_eV": 0.83}, "standard_errors": {}, "definitions": {"work_of_separation_J_per_m2": "The energy to part the interface into two relaxed slabs, with the film still strained.", "shortest_distance_across_A": "The shortest distance between an atom of the substrate and one of the film.", "contact_potential_eV": "The film's work function less the substrate's, on the bare faces that join."}, "search": ["the learned potential PET-MAD, with D3's dispersion, relaxed 32 placings, and has a work of separation of 3.87 J/m² for this one", "AlB₂ ends, before relaxing and in one cell of its face, in B, Al at 0.3 Å, B at 0.7 Å, B at 2.0 Å", "MoC ends, before relaxing and in one cell of its face, in C, Mo at 0.8 Å, C at 2.5 Å"], "other_endings": [], "bonding": "shortest distance across 1.58 Å (C–B, the film's atom first); contacts within 1.17 times their covalent radii and 0.7 Å of both atoms' shortest: C–B 9.4 per nm² at 1.58–1.86 Å, C–Al 8.0 per nm² at 1.95–2.24 Å, Mo–B 1.3 per nm² at 2.39 Å, Mo–Al 2.7 per nm² at 2.73 Å", "structure": {"cell_A": [[-2.988, -8.332, 0.0], [8.965, 0.0, 0.0], [0.0, 0.0, 35.84]], "symbols": "B Al B B Al B B Al B B Al B B Al B B Al B B Al B B Al B B Al B B Al B B Al B B Al B B Al B B Al B B Al B B Al B B Al B B Al B B Al B B Al B B Al B B Al B B Al B B Al B B Al B B Al B B Al B B Al B B Al B B Al B B Al B B Al B B Al B B Al B B Al B B Al B Mo C Mo C Mo C Mo C Mo C Mo C Mo C Mo C Mo C Mo C Mo C Mo C Mo C Mo C Mo C Mo C Mo C Mo C Mo C Mo C Mo C Mo C Mo C Mo C Mo C Mo C Mo C Mo C Mo C Mo C Mo C Mo C Mo C Mo C Mo C Mo C Mo C Mo C Mo C Mo C Mo C Mo C Mo C Mo C Mo C", "substrate_atoms": 108, "positions_from_the_learned_potential_A": [[7.47, -2.19, 6.52], [-0.01, -3.86, 6.67], [-0.0, -1.58, 7.04], [0.0, -0.5, 8.41], [7.47, -2.27, 8.75], [0.0, -4.11, 9.06], [0.0, -3.01, 10.4], [-0.0, -0.66, 10.75], [7.47, -2.47, 11.08], [7.47, -1.4, 12.44], [-0.0, -3.2, 12.76], [-0.01, -0.85, 13.08], [7.49, -3.94, 14.44], [7.48, -1.6, 14.78], [0.01, -3.35, 15.16], [0.01, -2.17, 16.47], [7.38, -4.19, 16.82], [7.37, -2.03, 17.24], [1.49, -2.19, 6.52], [2.98, -3.86, 6.67], [2.99, -1.58, 7.04], [2.99, -0.5, 8.41], [1.49, -2.27, 8.75], [2.99, -4.11, 9.06], [2.99, -3.01, 10.4], [2.99, -0.66, 10.75], [1.49, -2.47, 11.08], [1.49, -1.4, 12.44], [2.98, -3.21, 12.75], [3.0, -0.86, 13.1], [1.48, -3.9, 14.41], [1.49, -1.56, 14.79], [2.98, -3.45, 15.1], [2.98, -2.37, 16.41], [1.4, -4.08, 16.77], [1.57, -1.7, 17.15], [5.97, -6.35, 6.52], [-1.5, -8.02, 6.67], [-1.5, -5.75, 7.04], [-1.49, -4.66, 8.41], [5.98, -6.44, 8.75], [-1.49, -8.28, 9.06], [-1.49, -7.18, 10.4], [-1.49, -4.82, 10.75], [5.98, -6.64, 11.08], [5.98, -5.57, 12.44], [-1.49, -7.37, 12.74], [-1.48, -5.01, 13.09], [5.97, -8.1, 14.4], [5.97, -5.75, 14.77], [-1.49, -7.57, 15.01], [-1.5, -6.54, 16.32], [5.97, -8.28, 16.76], [6.04, -5.98, 17.12], [4.48, -2.19, 6.52], [5.97, -3.86, 6.67], [5.97, -1.58, 7.04], [5.98, -0.5, 8.41], [4.48, -2.27, 8.75], [5.98, -4.11, 9.06], [5.98, -3.01, 10.4], [5.98, -0.66, 10.75], [4.48, -2.47, 11.08], [4.48, -1.4, 12.44], [5.97, -3.21, 12.74], [5.97, -0.83, 13.1], [4.47, -3.96, 14.39], [4.46, -1.59, 14.76], [5.96, -3.41, 15.01], [5.94, -2.32, 16.28], [4.51, -4.15, 16.73], [4.47, -1.87, 17.12], [-0.0, -6.35, 6.52], [1.49, -8.02, 6.67], [1.49, -5.75, 7.04], [1.5, -4.66, 8.41], [-0.0, -6.44, 8.75], [1.5, -8.28, 9.06], [1.5, -7.18, 10.4], [1.49, -4.82, 10.75], [0.0, -6.64, 11.08], [-0.0, -5.57, 12.44], [1.5, -7.37, 12.77], [1.49, -5.0, 13.09], [0.02, -8.1, 14.43], [0.01, -5.73, 14.78], [1.51, -7.51, 15.16], [1.53, -6.27, 16.39], [-0.01, -8.26, 16.8], [-0.05, -6.02, 17.18], [2.99, -6.35, 6.52], [4.48, -8.02, 6.67], [4.48, -5.75, 7.04], [4.49, -4.66, 8.41], [2.99, -6.44, 8.75], [4.48, -8.28, 9.06], [4.48, -7.18, 10.4], [4.48, -4.82, 10.75], [2.99, -6.64, 11.08], [2.99, -5.57, 12.44], [4.47, -7.38, 12.76], [4.48, -5.04, 13.08], [2.99, -8.1, 14.46], [3.0, -5.75, 14.79], [4.49, -7.61, 15.18], [4.51, -6.46, 16.46], [5.92, -0.12, 16.77], [3.05, -6.2, 17.43], [0.3, -2.0, 29.32], [2.13, -1.08, 28.63], [0.8, -0.61, 26.9], [-0.36, -8.02, 26.07], [0.31, -2.0, 24.39], [2.13, -1.08, 23.56], [0.81, -0.62, 21.89], [-0.34, -8.03, 21.07], [-1.7, -7.55, 19.45], [2.07, -1.02, 18.54], [-0.69, -4.78, 29.32], [1.13, -3.86, 28.63], [-0.19, -3.39, 26.9], [1.63, -2.46, 26.07], [-0.69, -4.78, 24.39], [1.14, -3.85, 23.56], [-0.2, -3.4, 21.89], [1.63, -2.46, 21.04], [0.32, -2.03, 19.38], [1.16, -3.92, 18.71], [-1.69, -7.56, 29.32], [0.14, -6.63, 28.63], [-1.19, -6.17, 26.9], [0.64, -5.24, 26.07], [-1.69, -7.56, 24.39], [0.14, -6.63, 23.56], [-1.19, -6.16, 21.9], [0.62, -5.25, 21.1], [-0.68, -4.8, 19.36], [0.13, -6.64, 18.63], [2.96, -2.93, 29.32], [4.79, -2.0, 28.63], [3.46, -1.54, 26.9], [5.28, -0.61, 26.07], [2.96, -2.93, 24.39], [4.79, -2.0, 23.56], [3.46, -1.54, 21.88], [5.29, -0.61, 21.06], [3.95, -0.16, 19.36], [4.79, -2.0, 18.66], [1.96, -5.71, 29.32], [3.79, -4.78, 28.63], [2.46, -4.32, 26.9], [4.29, -3.39, 26.07], [1.97, -5.7, 24.39], [3.79, -4.78, 23.56], [2.46, -4.32, 21.89], [4.26, -3.39, 21.06], [2.94, -2.95, 19.38], [3.69, -4.84, 18.5], [3.96, -0.15, 29.32], [2.79, -7.56, 28.63], [1.47, -7.09, 26.9], [3.29, -6.17, 26.07], [3.96, -0.15, 24.39], [2.8, -7.56, 23.56], [1.47, -7.11, 21.9], [3.31, -6.18, 21.09], [1.96, -5.72, 19.48], [2.81, -7.52, 18.55], [5.62, -3.86, 29.32], [7.44, -2.93, 28.63], [6.12, -2.46, 26.9], [7.94, -1.54, 26.07], [5.62, -3.85, 24.39], [7.45, -2.93, 23.56], [6.12, -2.46, 21.88], [7.95, -1.55, 21.06], [6.66, -1.07, 19.38], [7.4, -2.93, 18.59], [4.62, -6.63, 29.32], [6.45, -5.71, 28.63], [5.12, -5.24, 26.9], [6.94, -4.32, 26.07], [4.62, -6.63, 24.39], [6.45, -5.7, 23.56], [5.12, -5.24, 21.89], [6.95, -4.31, 21.06], [5.59, -3.86, 19.42], [6.42, -5.67, 18.62], [6.61, -1.08, 29.32], [8.44, -0.15, 28.63], [4.12, -8.02, 26.9], [5.95, -7.09, 26.07], [6.61, -1.08, 24.39], [8.44, -0.15, 23.56], [4.13, -8.02, 21.89], [5.94, -7.08, 21.09], [4.64, -6.64, 19.42], [8.49, -0.12, 18.69]], "relaxed_positions_A": [[7.47, -2.19, 6.52], [-0.01, -3.86, 6.67], [-0.0, -1.58, 7.04], [0.0, -0.5, 8.41], [7.47, -2.27, 8.75], [0.0, -4.11, 9.06], [0.0, -3.01, 10.4], [0.0, -0.66, 10.75], [7.47, -2.47, 11.08], [7.47, -1.4, 12.44], [0.0, -3.19, 12.78], [-0.01, -0.86, 13.08], [7.49, -3.94, 14.45], [7.48, -1.6, 14.85], [0.01, -3.36, 15.17], [0.02, -2.18, 16.52], [7.35, -4.22, 16.96], [7.37, -2.01, 17.28], [1.49, -2.19, 6.52], [2.98, -3.86, 6.67], [2.99, -1.58, 7.04], [2.99, -0.5, 8.41], [1.49, -2.27, 8.75], [2.99, -4.11, 9.06], [2.99, -3.01, 10.4], [2.99, -0.66, 10.75], [1.49, -2.47, 11.08], [1.49, -1.4, 12.44], [2.98, -3.21, 12.77], [3.0, -0.85, 13.09], [1.48, -3.89, 14.41], [1.5, -1.55, 14.86], [2.99, -3.43, 15.09], [2.98, -2.38, 16.46], [1.38, -4.08, 16.89], [1.58, -1.75, 17.22], [5.97, -6.35, 6.52], [-1.5, -8.02, 6.67], [-1.5, -5.75, 7.04], [-1.49, -4.66, 8.41], [5.98, -6.44, 8.75], [-1.49, -8.28, 9.06], [-1.49, -7.18, 10.4], [-1.49, -4.82, 10.75], [5.98, -6.64, 11.08], [5.98, -5.57, 12.44], [-1.49, -7.36, 12.76], [-1.48, -5.01, 13.09], [5.98, -8.1, 14.4], [5.98, -5.75, 14.86], [-1.49, -7.58, 15.04], [-1.5, -6.57, 16.4], [5.91, -8.31, 16.87], [6.04, -6.03, 17.18], [4.48, -2.19, 6.52], [5.97, -3.86, 6.67], [5.97, -1.58, 7.04], [5.98, -0.5, 8.41], [4.48, -2.27, 8.75], [5.98, -4.11, 9.06], [5.98, -3.01, 10.4], [5.98, -0.66, 10.75], [4.48, -2.47, 11.08], [4.48, -1.4, 12.44], [5.98, -3.21, 12.75], [5.97, -0.83, 13.1], [4.48, -3.95, 14.39], [4.47, -1.58, 14.84], [5.96, -3.4, 15.02], [5.93, -2.32, 16.33], [4.51, -4.18, 16.81], [4.48, -1.93, 17.18], [-0.0, -6.35, 6.52], [1.49, -8.02, 6.67], [1.49, -5.75, 7.04], [1.5, -4.66, 8.41], [0.0, -6.44, 8.75], [1.5, -8.28, 9.06], [1.5, -7.18, 10.4], [1.49, -4.82, 10.75], [0.0, -6.64, 11.08], [0.0, -5.57, 12.44], [1.5, -7.35, 12.78], [1.48, -5.0, 13.09], [0.03, -8.09, 14.44], [0.01, -5.73, 14.86], [1.51, -7.52, 15.17], [1.52, -6.27, 16.45], [-0.02, -8.29, 16.9], [-0.06, -6.05, 17.23], [2.99, -6.35, 6.52], [4.48, -8.02, 6.67], [4.48, -5.75, 7.04], [4.49, -4.66, 8.41], [2.99, -6.44, 8.75], [4.48, -8.28, 9.06], [4.48, -7.18, 10.4], [4.48, -4.82, 10.75], [2.99, -6.64, 11.08], [2.99, -5.57, 12.44], [4.48, -7.37, 12.78], [4.48, -5.04, 13.09], [2.98, -8.08, 14.46], [3.0, -5.75, 14.87], [4.49, -7.59, 15.15], [4.51, -6.5, 16.52], [5.92, -0.12, 16.88], [3.07, -6.19, 17.47], [0.31, -2.01, 29.38], [2.13, -1.09, 28.7], [0.81, -0.62, 26.97], [-0.36, -8.03, 26.13], [0.31, -2.01, 24.46], [2.14, -1.09, 23.63], [0.81, -0.62, 21.95], [-0.35, -8.03, 21.11], [-1.71, -7.56, 19.51], [2.07, -1.07, 18.62], [-0.69, -4.79, 29.38], [1.14, -3.87, 28.7], [-0.19, -3.4, 26.97], [1.64, -2.47, 26.13], [-0.69, -4.79, 24.46], [1.14, -3.86, 23.63], [-0.19, -3.4, 21.95], [1.64, -2.47, 21.13], [0.32, -2.03, 19.48], [1.16, -3.91, 18.82], [-1.68, -7.57, 29.38], [0.14, -6.64, 28.7], [-1.19, -6.18, 26.97], [0.64, -5.25, 26.13], [-1.68, -7.57, 24.46], [0.15, -6.64, 23.63], [-1.18, -6.17, 21.95], [0.63, -5.26, 21.16], [-0.68, -4.8, 19.45], [0.12, -6.65, 18.7], [2.96, -2.94, 29.38], [4.79, -2.01, 28.7], [3.46, -1.55, 26.97], [5.29, -0.62, 26.13], [2.97, -2.94, 24.46], [4.79, -2.01, 23.63], [3.47, -1.55, 21.94], [5.3, -0.62, 21.12], [3.96, -0.16, 19.44], [4.77, -2.01, 18.73], [1.97, -5.72, 29.38], [3.79, -4.79, 28.7], [2.47, -4.33, 26.97], [4.29, -3.4, 26.13], [1.97, -5.71, 24.46], [3.8, -4.79, 23.63], [2.47, -4.32, 21.96], [4.28, -3.4, 21.12], [2.95, -2.95, 19.46], [3.7, -4.85, 18.59], [3.96, -0.16, 29.38], [2.8, -7.57, 28.7], [1.47, -7.1, 26.97], [3.3, -6.18, 26.13], [3.96, -0.16, 24.46], [2.8, -7.57, 23.63], [1.47, -7.11, 21.96], [3.3, -6.18, 21.15], [1.97, -5.72, 19.54], [2.8, -7.51, 18.67], [5.62, -3.87, 29.38], [7.45, -2.94, 28.7], [6.12, -2.47, 26.97], [7.94, -1.55, 26.13], [5.62, -3.86, 24.46], [7.45, -2.94, 23.63], [6.12, -2.47, 21.95], [7.95, -1.56, 21.13], [6.65, -1.08, 19.46], [7.41, -2.91, 18.65], [4.62, -6.64, 29.38], [6.45, -5.72, 28.7], [5.12, -5.25, 26.97], [6.95, -4.33, 26.13], [4.63, -6.64, 24.46], [6.45, -5.71, 23.63], [5.12, -5.25, 21.95], [6.95, -4.31, 21.11], [5.59, -3.86, 19.47], [6.41, -5.7, 18.71], [6.62, -1.09, 29.38], [8.44, -0.16, 28.7], [4.13, -8.03, 26.97], [5.95, -7.1, 26.13], [6.62, -1.09, 24.46], [8.45, -0.16, 23.63], [4.13, -8.03, 21.96], [5.95, -7.1, 21.16], [4.63, -6.64, 19.49], [8.49, -0.12, 18.82]], "largest_force_eV_per_A": 0.022}, "run_times": ["structure search with the learned potential PET-MAD and D3 (198 atoms): 367 s on 16 vCPUs (AMD EPYC).", "r²SCAN+rVV10 relaxation of a slab in our DFT code, 3 runs (90 to 198 atoms): 44 to 304 s each on 16 vCPUs (AMD EPYC, Intel Xeon).", "r²SCAN+rVV10 single point of a slab in our DFT code, 3 runs (90 to 198 atoms): 38 to 505 s each on 16 vCPUs (AMD EPYC, Intel Xeon)."]}